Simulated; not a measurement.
{"formula": "Cs2RbGe2Cl7", "space_group": "C2/m", "property": "Bader charges", "method": {"name": "r²SCAN+rVV10, with Bader's analysis of the density", "program": "our DFT code", "known_error": "In our tests on over 100 crystals, our DFT code's and VASP's mean charges of an element differed by 0.01 e in the median, and by about 0.3 e at most, in perchlorates, where our DFT code's match a calculation with all the electrons."}, "notes": ["Sites are numbered by element in the order of the structure's list, and are given only where an element's atoms differ by 0.05 e or more.", "A Bader charge is not an oxidation state: in a salt it's usually smaller, and in an alloy it also counts how the atoms share the space.", "Our own script averages the atoms' charges, and gives any maximum of the density on a bond between two like atoms of a non-metal or metalloid to those atoms.", "The remaining notes are on the crystal's structure and ground state.", "The gap of a halide in r²SCAN+rVV10 is typically 25 to 35% too narrow, by our tests."], "structure": {"cell": {"a": 7.438, "b": 7.515, "c": 14.026, "beta": 103.8}, "sites": [["Cs", "4i", 0.1828, 0, 0.3612], ["Rb", "2a", 0, 0, 0], ["Ge", "4i", 0.3924, 0, 0.8061], ["Cl", "2b", 0, 0.5, 0], ["Cl", "4i", 0.2954, 0, 0.612], ["Cl", "8j", 0.1761, 0.2302, 0.8167]], "relaxed_in": "r²SCAN+rVV10", "starting_structure": "a calculated one from the Alexandria database"}, "values": {"mean_charges_e": {"Cs": 0.88, "Rb": 0.9, "Ge": 1.16, "Cl": -0.71}, "charges_of_unlike_sites_e": {"Cl1": -0.71, "Cl2": -0.76, "Cl3": -0.68}, "mean_basin_volumes_Å3": {"Cs": 39.1, "Rb": 30.0, "Ge": 16.2, "Cl": 32.9}}, "ground_state": {"method": "r²SCAN+rVV10", "program": "our DFT code", "energy_above_hull_meV_per_atom": 26, "magnetic_order": "none"}, "notes_on_the_results": {"notes": ["The basins leave out 3% of the cell, where the density is under 0.001 electrons per bohr³."]}, "run_times": {"this_property": ["Our DFT code, r²SCAN+rVV10 single point with Bader charges (12 atoms, 120 k-points): 6 s on 16 vCPUs (AMD EPYC)."]}}